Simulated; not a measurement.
{"formula": "AgCrS2", "space_group": "R3m", "property": "infrared spectrum", "method": {"name": "r²SCAN, from the harmonic vibrations at Γ and the Born charges, with those charges from Berry phases, and with the electronic permittivity in PBEsol+U (U = 2.8 eV on Cr)", "program": "dft", "known_error": "In our tests of r²SCAN on 200 measured infrared and Raman lines of 41 crystals, half of the frequencies were within 1.6% and nine in ten within 7%, soft ones worst, but no intensity was compared with a measurement; none of those tests was on a magnet."}, "notes": ["By symmetry, the optical modes are 3A1 + 3E, seen in both Raman and infrared spectra.", "Only a few kinds of bond are examined in naming a mode's motion, so it may also stretch others.", "The lines are at their harmonic, transverse frequencies. Stability away from Γ wasn't calculated. Intensities are areas, averaged over directions and for a mole of the formula as it's written. A relative one has the largest as 100. Brackets give the direction of the field that is absorbed. Only the main shares of the kinetic energy are given.", "The remaining notes are on the crystal's structure and ground state.", "A real form can lie above another if it is made at high pressure or temperature. DFT can also misrank two forms, as r²SCAN puts rutile above anatase, and hcp Co above bcc.", "r²SCAN can choose the wrong magnetic order, or give one to a crystal that really has none."], "caution": "Some of these results are doubtful; see the notes after them.", "values": {"infrared_active_lines": 6, "strongest_line_cm-1": 316, "its_intensity_km_per_mol": 700, "total_intensity_km_per_mol": 1004, "highest_polar_longitudinal_frequency_cm-1": 390, "lines": [{"frequency_cm-1": 32, "symmetry": "E (⊥ c)", "relative_intensity": 3, "raman_active": true, "kinetic_energy": "Ag 52%, S 25%, Cr 24%"}, {"frequency_cm-1": 185, "symmetry": "A1 (∥ c)", "relative_intensity": 3, "raman_active": true, "kinetic_energy": "Ag 50%, Cr 28%, S 22%", "motion": "stretches Ag–S"}, {"frequency_cm-1": 245, "symmetry": "E (⊥ c)", "relative_intensity": 19, "raman_active": true, "kinetic_energy": "S 97%"}, {"frequency_cm-1": 314, "symmetry": "A1 (∥ c)", "relative_intensity": 10, "raman_active": true, "kinetic_energy": "S 76%, Cr 23%", "motion": "stretches Cr–S and Ag–S"}, {"frequency_cm-1": 316, "symmetry": "E (⊥ c)", "relative_intensity": 100, "raman_active": true, "kinetic_energy": "Cr 50%, S 50%", "motion": "stretches Cr–S"}, {"frequency_cm-1": 385, "symmetry": "A1 (∥ c)", "relative_intensity": 8, "raman_active": true, "kinetic_energy": "S 73%, Cr 25%", "motion": "stretches Cr–S and Ag–S"}]}, "structure": {"cell": {"a": 3.529, "c": 20.387}, "sites": [["Ag", "3a", 0, 0, 0], ["Cr", "3a", 0, 0, 0.1537], ["S", "3a", 0, 0, 0.4206], ["S", "3a", 0, 0, 0.8816]], "relaxed_in": "r²SCAN", "starting_structure": "a measured one from the Crystallography Open Database"}, "ground_state": {"method": "r²SCAN", "program": "dft", "energy_above_hull_meV_per_atom": 13, "magnetic_order": "antiferromagnetic"}, "notes_on_the_results": {"notes": ["HSE06 gave no electronic permittivity. The response to a field didn't converge with the k-points of our usual mesh, and no finer one was run. So PBEsol stood in for HSE06, with a U of 2.8 eV on Cr. In our tests PBEsol+U's value was 8 to 34% above HSE06's in seven magnets, and 81% in one with a narrow gap, so it doesn't compare well with another crystal's in HSE06.", "The Born charges, as means over directions and each element's atoms, are 1.10 for Ag, 2.41 for Cr and −1.75 for S. A line's dipole needn't follow from the mean Born charges, since their principal values run from 1.20 to 3.01 for Cr and from −2.35 to −0.90 for S.", "The remaining notes are on the crystal's structure and ground state.", "The crystal lies 13 meV per atom above another structure of this formula, one built by analogy with a form of AuCrS₂, in space group R-3m.", "Without a U, the gap in r²SCAN of a compound with moments on an open d shell can be several times too narrow."]}, "run_times": {"this_property": ["r²SCAN finite-difference Γ-point phonons with their ground state (8 atoms, 121 k-points, spin-polarised): 3.3 min on 16 vCPUs (AMD EPYC).", "r²SCAN single point with Berry-phase polarisation (8 atoms, 8×8×8 k-mesh, spin-polarised): 83 s on 4 vCPUs (AMD EPYC).", "r²SCAN single point with Berry-phase polarisation, 8 runs (8 atoms, 8×8×8 k-mesh, spin-polarised): 44 to 62 s each on 16 vCPUs (AMD EPYC), summing to 7.2 min.", "HSE06 single point (8 atoms, 49 k-points, spin-polarised): 13 s on 16 vCPUs (AMD EPYC).", "HSE06 DFPT permittivity and Born charges with their ground state (8 atoms, 49 k-points, spin-polarised): 10 min on 32 vCPUs (AMD EPYC).", "PBEsol+U single point, 2 runs (8 atoms, spin-polarised): 6 s (100 k-points) and 12 s (289 k-points) on 4 vCPUs (AMD EPYC).", "PBEsol+U single point with band energies, 4 runs (8 atoms, 289 k-points, spin-polarised): from 10 s (bands at 11 k-points) to 27 s (bands at 112 k-points) on 4 vCPUs (AMD EPYC), summing to 63 s.", "PBEsol+U DFPT permittivity and Born charges with their ground state (8 atoms, 49 k-points, spin-polarised): 89 s on 4 vCPUs (AMD EPYC).", "PBEsol+U DFPT permittivity and Born charges with their ground state (8 atoms, 196 k-points, 448-point k-mesh for the field's response in a reduced basis, 1,920-point k-mesh for the sum of the electric susceptibility, spin-polarised): 4.9 min on 16 vCPUs (AMD EPYC).", "Together these used 9.8 vCPU-hours."]}}